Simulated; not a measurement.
{"formula": "Hg3TaSe2F6", "space_group": "C2/m", "property": "magnetic ground state among collinear orders", "method": {"name": "r²SCAN+rVV10", "program": "dft", "known_error": "On insulators without a U in our tests, it told rightly whether a magnet has a net moment or is an antiferromagnet in 124 of 135, missed measured ordered moments by 0.4 μB on average, and gave an order to 9 of 22 that really have none. Its competing phases and elements may have used any of our builds. Put on one zero, their energies agreed within 0.13 meV per atom in nine of ten, but about one magnetic run in fifty ended in another state."}, "notes": ["The moments are spins alone, and a site's is that within a sphere whose radius is about 0.4 of its atom's shortest bond.", "A label such as Hg1 counts that element's sites, in the structure's order.", "The values with spin–orbit coupling rest on a further run, with no atom moved and the spins started along c. All the others leave it out."], "caution": "Some of these results are doubtful; see the notes after them.", "values": {"magnetic_order": "antiferromagnetic", "kind_of_order_is_decided_in_this_method": true, "net_moment_μB_per_formula_unit": 0.0, "site_moments_μB": {"Hg1": [0.21, -0.21], "Se": [0.14, -0.14]}, "with_spin_orbit": {"sizes_of_spin_moments_μB": {"Hg": {"from": 0.0, "to": 0.21}}}, "without_it_on_the_same_k_points": {"sizes_of_spin_moments_μB": {"Hg": {"from": 0.0, "to": 0.21}}}, "list_of_orders": [{"order": "the ground state's order (spins opposed in all of the Hg1–Hg1 pairs at 4.65 Å and half at 8.16 Å)", "energy_meV_per_magnetic_atom": -42}, {"order": "parallel spins", "energy_meV_per_magnetic_atom": -37}, {"order": "spins opposed in none of the Hg1–Hg1 pairs at 4.65 Å and all at 8.16 Å", "energy_meV_per_magnetic_atom": -27}, {"order": "no moments", "energy_meV_per_magnetic_atom": 0}]}, "structure": {"cell": {"a": 14.685, "b": 7.229, "c": 4.669, "beta": 102.79}, "sites": [["Hg", "2a", 0, 0, 0], ["Hg", "4f", 0.25, 0.25, 0.5], ["Ta", "2d", 0, 0.5, 0.5], ["Se", "4i", 0.1966, 0, 0.1366], ["F", "4i", 0.4168, 0, 0.7607], ["F", "8j", 0.0758, 0.3106, 0.7171]], "relaxed_in": "r²SCAN+rVV10", "starting_structure": "a calculated one from the Alexandria database"}, "ground_state": {"method": "r²SCAN+rVV10", "program": "dft", "energy_above_hull_meV_per_atom": 17}, "notes_on_the_results": {"notes": ["By their coarse meshes of k-points, the list's energies can be several meV off.", "Spins are opposed in all of the Hg1–Hg1 pairs at 4.67 Å. The spins form alternating (1 1 −1) layers, 3.9 Å apart.", "This is the lowest state found from six collinear starts. The list's distances and energies, per magnetic atom, are from rougher runs with fewer k-points, on the structure relaxed from parallel spins. With the two compared states relaxed and with the full k-points, this state lies 9.9 meV per magnetic atom below parallel spins. The atoms that count as magnetic here are 1/3 of the Hg.", "In its magnetic order, a distortion strains the crystal by up to 0.3% and shifts atoms by up to 0.01 Å, which is averaged out in the structure that is given.", "The ground state's band edges weren't searched for again with spin–orbit coupling, so its gap with that may be too wide.", "In r²SCAN+rVV10, a gap as narrow as this crystal's is often half the real one, or less."]}}